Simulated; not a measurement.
{"material": "amorphous Hf₀.₆Sc₀.₄O₁.₅₄N₀.₁₇ on GaN", "family": "amorphous insulators on GaN and silicon carbide", "design": {"channel": "GaN", "host": "Hf", "guest": "Sc", "share": 0.4, "nitrogen": 0.1}, "what": "one periodic stack of amorphous Hf₀.₆Sc₀.₄O₁.₅₄N₀.₁₇ and GaN(0001), with two interfaces", "formula": "Ga120Hf24Sc16H18N128O69", "method": "Quenched from the melt with the learned potential PET-MAD, and partly relaxed in r²SCAN with the channel's inner planes held. The barriers use this stack's line-up, HSE06 edges for the channel, and dielectric-dependent PBE0 edges for the vibrating glass. The channel is two mirrored halves, whose backs are capped with hydrogen and face each other across a gap.", "check_against_measurements": {"summary": "Barriers for holes were compared with 18 photoemission values from three groups, mostly of simple oxides on GaN. A change of insulator within one group's values was 0.63 eV off, against 1.03 eV for predicting no change, but among the metal oxides alone it was hardly better than predicting no change. Barriers for electrons failed the same check (1.6 eV off, no better than no change), and oxynitrides, the interface's own dipole and the other properties are unchecked.", "properties": {"barrier for holes": {"bar": "missed, with an error in a change of 0.63 eV, where 0.5 was allowed and predicting no change gives 1.03", "least_change_taken_as_resolved": "0.65 eV"}}, "failed": {"barrier for electrons": "an error in a change of 1.63 eV, against a bar of 0.50 and 1.60 for predicting no change"}}, "known_limit": "Against 12 measured cases on GaN and SiC, ten of this method's conduction edges were within about 0.8 eV, as often high as low. MgO's was about 3 eV too low, and that of an oxide of Al and Ti 1.5 eV too high. So a change in the barrier for electrons between insulators was no better than predicting none.", "caveats": ["By our own rule, a cell is partly crystallised if its cations' strongest Bragg peak is over half a perfect crystal's. Glassy ones have 0.15 to 0.4 of it, and some lie between.", "The hybrid's gaps of these glasses can miss those of real films by about 2 eV either way. Silica's is 9.9 eV against a measured 8.9 (Afanas'ev and Stesmans, 2000), and MgO's barriers on GaN are 2.3 eV for holes and 0.1 for electrons, against a measured 1.2 and 2.8 (Supardan and colleagues, 2019)."], "against_photoemission": "This very pair wasn't compared. In the check's HfO₂ on GaN, the barrier for holes is 0.31 eV above the median of 2 series of measurements (whose values span 1.3 eV). Nitrogen moves the valence edge, and this design may miss by another amount.", "quench_ps": 13.8, "partly_crystallised": false, "strongest_bragg_peak_of_the_cations": 0.377, "barriers_ev": {"electrons": 1.385, "holes": 0.542}, "r2scan_gap_at_one_k_point_ev": 1.864, "largest_force_left_ev_angstrom": 0.343, "structure_from_learned_potential": {"lattice_angstrom": [[9.567, 5.524, 0.0], [-9.567, 5.524, 0.0], [0.0, 0.0, 44.528]], "sites_fractional": [["Ga", 0.9998, 0.4969, 0.6299], ["Ga", 0.1685, 0.834, 0.6294], ["Ga", 0.0042, 0.0032, 0.631], ["Ga", 0.1669, 0.3317, 0.6321], ["Ga", 0.335, 0.668, 0.6271], ["Ga", 0.3327, 0.1654, 0.6309], ["Ga", 0.4989, 0.4999, 0.6297], ["Ga", 0.6694, 0.8334, 0.6309], ["Ga", 0.4998, 0.0001, 0.6289], ["Ga", 0.6686, 0.3342, 0.6302], ["Ga", 0.8355, 0.665, 0.6311], ["Ga", 0.8348, 0.1655, 0.6291], ["N", 0.1643, 0.6644, 0.6154], ["N", 0.3343, 0.0003, 0.6153], ["N", 0.1692, 0.167, 0.6152], ["N", 0.3328, 0.4986, 0.6155], ["N", 0.5043, 0.8355, 0.6151], ["N", 0.5008, 0.3334, 0.6162], ["N", 0.6684, 0.6658, 0.6165], ["N", 0.8347, 0.999, 0.6156], ["N", 0.6674, 0.1678, 0.6158], ["N", 0.8354, 0.5, 0.6162], ["N", 0.0006, 0.8322, 0.6162], ["N", 0.0001, 0.333, 0.6156], ["Ga", 0.1657, 0.6663, 0.5715], ["Ga", 0.3333, 0.0005, 0.5716], ["Ga", 0.1669, 0.1667, 0.5721], ["Ga", 0.3327, 0.4986, 0.5717], ["Ga", 0.5013, 0.8341, 0.5714], ["Ga", 0.4997, 0.3329, 0.5721], ["Ga", 0.6671, 0.6667, 0.5721], ["Ga", 0.8339, 0.9997, 0.5719], ["Ga", 0.667, 0.1672, 0.5718], ["Ga", 0.8338, 0.5003, 0.5719], ["Ga", 0.9999, 0.8335, 0.5722], ["Ga", 0.0006, 0.3334, 0.5719], ["N", 0.0, 0.5, 0.5574], ["N", 0.1667, 0.8333, 0.5574], ["N", 0.0, 0.0, 0.5574], ["N", 0.1667, 0.3333, 0.5574], ["N", 0.3333, 0.6667, 0.5574], ["N", 0.3333, 0.1667, 0.5574], ["N", 0.5, 0.5, 0.5574], ["N", 0.6667, 0.8333, 0.5574], ["N", 0.5, 0.0, 0.5574], ["N", 0.6667, 0.3333, 0.5574], ["N", 0.8333, 0.6667, 0.5574], ["N", 0.8333, 0.1667, 0.5574], ["Ga", 0.0, 0.5, 0.5135], ["Ga", 0.1667, 0.8333, 0.5135], ["Ga", 0.0, 0.0, 0.5135], ["Ga", 0.1667, 0.3333, 0.5135], ["Ga", 0.3333, 0.6667, 0.5135], ["Ga", 0.3333, 0.1667, 0.5135], ["Ga", 0.5, 0.5, 0.5135], ["Ga", 0.6667, 0.8333, 0.5135], ["Ga", 0.5, 0.0, 0.5135], ["Ga", 0.6667, 0.3333, 0.5135], ["Ga", 0.8333, 0.6667, 0.5135], ["Ga", 0.8333, 0.1667, 0.5135], ["N", 0.1667, 0.6667, 0.4991], ["N", 0.3333, 1.0, 0.4991], ["N", 0.1667, 0.1667, 0.4991], ["N", 0.3333, 0.5, 0.4991], ["N", 0.5, 0.8333, 0.4991], ["N", 0.5, 0.3333, 0.4991], ["N", 0.6667, 0.6667, 0.4991], ["N", 0.8333, 1.0, 0.4991], ["N", 0.6667, 0.1667, 0.4991], ["N", 0.8333, 0.5, 0.4991], ["N", 0.0, 0.8333, 0.4991], ["N", 1.0, 0.3333, 0.4991], ["Ga", 0.1667, 0.6667, 0.4551], ["Ga", 0.3333, 1.0, 0.4551], ["Ga", 0.1667, 0.1667, 0.4551], ["Ga", 0.3333, 0.5, 0.4551], ["Ga", 0.5, 0.8333, 0.4551], ["Ga", 0.5, 0.3333, 0.4551], ["Ga", 0.6667, 0.6667, 0.4551], ["Ga", 0.8333, 1.0, 0.4551], ["Ga", 0.6667, 0.1667, 0.4551], ["Ga", 0.8333, 0.5, 0.4551], ["Ga", 0.0, 0.8333, 0.4551], ["Ga", 1.0, 0.3333, 0.4551], ["N", 0.0, 0.5, 0.4408], ["N", 0.1667, 0.8333, 0.4408], ["N", 0.0, 0.0, 0.4408], ["N", 0.1667, 0.3333, 0.4408], ["N", 0.3333, 0.6667, 0.4408], ["N", 0.3333, 0.1667, 0.4408], ["N", 0.5, 0.5, 0.4408], ["N", 0.6667, 0.8333, 0.4408], ["N", 0.5, 0.0, 0.4408], ["N", 0.6667, 0.3333, 0.4408], ["N", 0.8333, 0.6667, 0.4408], ["N", 0.8333, 0.1667, 0.4408], ["Ga", 0.0, 0.5, 0.3968], ["Ga", 0.1667, 0.8333, 0.3968], ["Ga", 0.0, 0.0, 0.3968], ["Ga", 0.1667, 0.3333, 0.3968], ["Ga", 0.3333, 0.6667, 0.3968], ["Ga", 0.3333, 0.1667, 0.3968], ["Ga", 0.5, 0.5, 0.3968], ["Ga", 0.6667, 0.8333, 0.3968], ["Ga", 0.5, 0.0, 0.3968], ["Ga", 0.6667, 0.3333, 0.3968], ["Ga", 0.8333, 0.6667, 0.3968], ["Ga", 0.8333, 0.1667, 0.3968], ["N", 0.1667, 0.6667, 0.3824], ["N", 0.3333, 1.0, 0.3824], ["N", 0.1667, 0.1667, 0.3824], ["N", 0.3333, 0.5, 0.3824], ["N", 0.5, 0.8333, 0.3824], ["N", 0.5, 0.3333, 0.3824], ["N", 0.6667, 0.6667, 0.3824], ["N", 0.8333, 1.0, 0.3824], ["N", 0.6667, 0.1667, 0.3824], ["N", 0.8333, 0.5, 0.3824], ["N", 0.0, 0.8333, 0.3824], ["N", 1.0, 0.3333, 0.3824], ["H", 0.3333, 1.0, 0.3595], ["H", 0.1667, 0.1667, 0.3595], ["H", 0.3333, 0.5, 0.3595], ["H", 0.5, 0.8333, 0.3595], ["H", 0.6667, 0.6667, 0.3595], ["H", 0.6667, 0.1667, 0.3595], ["H", 0.8333, 0.5, 0.3595], ["H", 0.0, 0.8333, 0.3595], ["H", 1.0, 0.3333, 0.3595], ["Ga", 0.0013, 0.4987, 0.9968], ["Ga", 0.1677, 0.8328, 0.9982], ["Ga", 0.0017, 0.9975, 0.0014], ["Ga", 0.1719, 0.3409, 0.0001], ["Ga", 0.3346, 0.6699, 0.9984], ["Ga", 0.3357, 0.1666, 0.0076], ["Ga", 0.5014, 0.4995, 0.0003], ["Ga", 0.665, 0.8273, 0.0032], ["Ga", 0.506, 0.9993, 0.9989], ["Ga", 0.6721, 0.3315, 0.9991], ["Ga", 0.8385, 0.6679, 0.0002], ["Ga", 0.8343, 0.1602, 0.9981], ["N", 0.1653, 0.6663, 0.0132], ["N", 0.3365, 0.9986, 0.0135], ["N", 0.1693, 0.1704, 0.0145], ["N", 0.3366, 0.5043, 0.0142], ["N", 0.4984, 0.8317, 0.0151], ["N", 0.5039, 0.3324, 0.0144], ["N", 0.6702, 0.6627, 0.0156], ["N", 0.835, 0.9963, 0.015], ["N", 0.6697, 0.1629, 0.0143], ["N", 0.838, 0.5013, 0.0136], ["N", 0.005, 0.8338, 0.0147], ["N", 0.9998, 0.3314, 0.0134], ["Ga", 0.1659, 0.6658, 0.0573], ["Ga", 0.3338, 0.9975, 0.0586], ["Ga", 0.1655, 0.1676, 0.0592], ["Ga", 0.3339, 0.5013, 0.0581], ["Ga", 0.499, 0.8327, 0.0585], ["Ga", 0.5029, 0.3353, 0.0589], ["Ga", 0.6677, 0.6662, 0.0588], ["Ga", 0.8334, 0.0003, 0.0586], ["Ga", 0.6673, 0.1659, 0.0578], ["Ga", 0.8349, 0.5005, 0.0576], ["Ga", 0.0006, 0.8328, 0.0584], ["Ga", 0.9991, 0.3334, 0.0575], ["N", 0.0, 0.5, 0.0727], ["N", 0.1667, 0.8333, 0.0727], ["N", 0.0, 0.0, 0.0727], ["N", 0.1667, 0.3333, 0.0727], ["N", 0.3333, 0.6667, 0.0727], ["N", 0.3333, 0.1667, 0.0727], ["N", 0.5, 0.5, 0.0727], ["N", 0.6667, 0.8333, 0.0727], ["N", 0.5, 0.0, 0.0727], ["N", 0.6667, 0.3333, 0.0727], ["N", 0.8333, 0.6667, 0.0727], ["N", 0.8333, 0.1667, 0.0727], ["Ga", 0.0, 0.5, 0.1167], ["Ga", 0.1667, 0.8333, 0.1167], ["Ga", 0.0, 0.0, 0.1167], ["Ga", 0.1667, 0.3333, 0.1167], ["Ga", 0.3333, 0.6667, 0.1167], ["Ga", 0.3333, 0.1667, 0.1167], ["Ga", 0.5, 0.5, 0.1167], ["Ga", 0.6667, 0.8333, 0.1167], ["Ga", 0.5, 0.0, 0.1167], ["Ga", 0.6667, 0.3333, 0.1167], ["Ga", 0.8333, 0.6667, 0.1167], ["Ga", 0.8333, 0.1667, 0.1167], ["N", 0.1667, 0.6667, 0.131], ["N", 0.3333, 1.0, 0.131], ["N", 0.1667, 0.1667, 0.131], ["N", 0.3333, 0.5, 0.131], ["N", 0.5, 0.8333, 0.131], ["N", 0.5, 0.3333, 0.131], ["N", 0.6667, 0.6667, 0.131], ["N", 0.8333, 1.0, 0.131], ["N", 0.6667, 0.1667, 0.131], ["N", 0.8333, 0.5, 0.131], ["N", 0.0, 0.8333, 0.131], ["N", 1.0, 0.3333, 0.131], ["Ga", 0.1667, 0.6667, 0.175], ["Ga", 0.3333, 1.0, 0.175], ["Ga", 0.1667, 0.1667, 0.175], ["Ga", 0.3333, 0.5, 0.175], ["Ga", 0.5, 0.8333, 0.175], ["Ga", 0.5, 0.3333, 0.175], ["Ga", 0.6667, 0.6667, 0.175], ["Ga", 0.8333, 1.0, 0.175], ["Ga", 0.6667, 0.1667, 0.175], ["Ga", 0.8333, 0.5, 0.175], ["Ga", 0.0, 0.8333, 0.175], ["Ga", 1.0, 0.3333, 0.175], ["N", 0.0, 0.5, 0.1894], ["N", 0.1667, 0.8333, 0.1894], ["N", 0.0, 0.0, 0.1894], ["N", 0.1667, 0.3333, 0.1894], ["N", 0.3333, 0.6667, 0.1894], ["N", 0.3333, 0.1667, 0.1894], ["N", 0.5, 0.5, 0.1894], ["N", 0.6667, 0.8333, 0.1894], ["N", 0.5, 0.0, 0.1894], ["N", 0.6667, 0.3333, 0.1894], ["N", 0.8333, 0.6667, 0.1894], ["N", 0.8333, 0.1667, 0.1894], ["Ga", 0.0, 0.5, 0.2333], ["Ga", 0.1667, 0.8333, 0.2333], ["Ga", 0.0, 0.0, 0.2333], ["Ga", 0.1667, 0.3333, 0.2333], ["Ga", 0.3333, 0.6667, 0.2333], ["Ga", 0.3333, 0.1667, 0.2333], ["Ga", 0.5, 0.5, 0.2333], ["Ga", 0.6667, 0.8333, 0.2333], ["Ga", 0.5, 0.0, 0.2333], ["Ga", 0.6667, 0.3333, 0.2333], ["Ga", 0.8333, 0.6667, 0.2333], ["Ga", 0.8333, 0.1667, 0.2333], ["N", 0.1667, 0.6667, 0.2477], ["N", 0.3333, 1.0, 0.2477], ["N", 0.1667, 0.1667, 0.2477], ["N", 0.3333, 0.5, 0.2477], ["N", 0.5, 0.8333, 0.2477], ["N", 0.5, 0.3333, 0.2477], ["N", 0.6667, 0.6667, 0.2477], ["N", 0.8333, 1.0, 0.2477], ["N", 0.6667, 0.1667, 0.2477], ["N", 0.8333, 0.5, 0.2477], ["N", 0.0, 0.8333, 0.2477], ["N", 1.0, 0.3333, 0.2477], ["H", 0.3333, 1.0, 0.2706], ["H", 0.1667, 0.1667, 0.2706], ["H", 0.3333, 0.5, 0.2706], ["H", 0.5, 0.8333, 0.2706], ["H", 0.6667, 0.6667, 0.2706], ["H", 0.6667, 0.1667, 0.2706], ["H", 0.8333, 0.5, 0.2706], ["H", 0.0, 0.8333, 0.2706], ["H", 1.0, 0.3333, 0.2706], ["Sc", 0.3574, 0.9596, 0.8171], ["O", 0.236, 0.7634, 0.8426], ["O", 0.3404, 0.5583, 0.899], ["O", 0.3366, 0.6779, 0.6683], ["Hf", 0.6757, 0.9523, 0.8236], ["Hf", 0.3939, 0.7468, 0.8688], ["O", 0.1692, 0.9108, 0.898], ["O", 0.5048, 0.9761, 0.9574], ["Sc", 0.2005, 0.6095, 0.8109], ["O", 0.535, 0.6501, 0.7385], ["O", 0.9047, 0.7044, 0.8955], ["O", 0.0858, 0.3955, 0.8243], ["O", 0.0513, 0.2139, 0.7268], ["O", 0.28, 0.8168, 0.7258], ["Hf", 0.6079, 0.1353, 0.8758], ["O", 0.9778, 0.8034, 0.8385], ["O", 0.6073, 0.5157, 0.7914], ["O", 0.8839, 0.2644, 0.7785], ["N", 0.6704, 0.8316, 0.6745], ["Hf", 0.6646, 0.9528, 0.933], ["O", 0.206, 0.6941, 0.9012], ["O", 0.3066, 0.6737, 0.9575], ["O", 0.2629, 0.573, 0.7204], ["O", 0.4986, 0.145, 0.7278], ["O", 0.5957, 0.766, 0.855], ["O", 0.8017, 0.1767, 0.8407], ["O", 0.4892, 0.1489, 0.7877], ["Hf", 0.5042, 0.3447, 0.6945], ["N", 0.3392, 0.163, 0.674], ["Hf", 0.8262, 0.4983, 0.7043], ["Sc", 0.0137, 0.8599, 0.9313], ["O", 0.8507, 0.9612, 0.8481], ["O", 0.6106, 0.3006, 0.8525], ["N", 0.6255, 0.5626, 0.8967], ["Sc", 0.9407, 0.1493, 0.8708], ["O", 0.5619, 0.7735, 0.795], ["O", 0.4923, 0.4993, 0.6728], ["Hf", 0.0306, 0.1749, 0.9374], ["O", 0.4166, 0.4012, 0.8398], ["O", 0.0293, 0.3148, 0.9067], ["O", 0.7448, 0.0835, 0.8965], ["O", 0.851, 0.6976, 0.9583], ["O", 0.199, 0.9709, 0.7887], ["Sc", 0.4712, 0.654, 0.695], ["Hf", 0.1889, 0.5239, 0.929], ["Hf", 0.9312, 0.1269, 0.7618], ["O", 0.0309, 0.0124, 0.9603], ["N", 0.1438, 0.3104, 0.6731], ["Hf", 0.2258, 0.3295, 0.8153], ["O", 0.7537, 0.0856, 0.7334], ["O", 0.8245, 0.3412, 0.7253], ["O", 0.3411, 0.5931, 0.8387], ["N", 0.8398, 0.1345, 0.9554], ["O", 0.5045, 0.0063, 0.6715], ["O", 0.0286, 0.0557, 0.9013], ["Hf", 0.8483, 0.6106, 0.8072], ["O", 0.758, 0.8433, 0.9127], ["Sc", 0.3694, 0.706, 0.7526], ["Sc", 0.9806, 0.3037, 0.6959], ["Hf", 0.1616, 0.1623, 0.6968], ["O", 0.1984, 0.8321, 0.6708], ["Sc", 0.8341, 0.315, 0.9357], ["O", 0.0053, 0.5668, 0.7963], ["O", 0.9973, 0.494, 0.6744], ["O", 0.6421, 0.8017, 0.9624], ["O", 0.338, 0.1015, 0.8415], ["O", 0.9052, 0.5245, 0.8482], ["O", 0.6394, 0.0278, 0.7835], ["O", 0.8462, 0.9088, 0.7326], ["O", 0.513, 0.5026, 0.96], ["Hf", 0.6565, 0.9968, 0.6938], ["Hf", 0.3369, 0.9979, 0.6987], ["O", 0.4422, 0.0632, 0.9022], ["Sc", 0.4215, 0.4438, 0.8867], ["Hf", 0.893, 0.3626, 0.8183], ["Hf", 0.6685, 0.651, 0.9383], ["O", 0.7312, 0.3747, 0.7955], ["O", 0.3254, 0.257, 0.9037], ["Hf", 0.6778, 0.1992, 0.7595], ["O", 0.6528, 0.4695, 0.725], ["N", 0.1876, 0.9971, 0.7279], ["Hf", 0.227, 0.1016, 0.8779], ["O", 0.0886, 0.162, 0.79], ["O", 0.4849, 0.8453, 0.9083], ["Sc", 0.0072, 0.9513, 0.8072], ["O", 0.1763, 0.3519, 0.9579], ["O", 0.8399, 0.6626, 0.6739], ["N", 0.5131, 0.958, 0.8458], ["O", 0.8338, 0.955, 0.7895], ["Sc", 0.7397, 0.4782, 0.878], ["O", 0.7511, 0.3271, 0.8979], ["O", 0.7157, 0.6128, 0.8401], ["Sc", 0.4598, 0.4677, 0.7584], ["Hf", 0.1751, 0.6603, 0.6949], ["Sc", 0.6699, 0.859, 0.7563], ["Hf", 0.5263, 0.3165, 0.8142], ["Sc", 0.0676, 0.7275, 0.8699], ["O", 0.9393, 0.7701, 0.7786], ["Hf", 0.1264, 0.818, 0.7551], ["O", 0.1336, 0.1874, 0.8502], ["O", 0.5247, 0.8517, 0.7239], ["O", 0.0092, 0.4841, 0.9545], ["Sc", 0.5259, 0.6125, 0.8219], ["O", 0.8202, 0.1596, 0.6712], ["O", 0.1764, 0.8584, 0.9564], ["Hf", 0.3351, 0.8871, 0.9267], ["O", 0.6985, 0.3263, 0.9599], ["O", 0.0087, 0.655, 0.7232], ["N", 0.0065, 0.9968, 0.6731], ["O", 0.3574, 0.3045, 0.7276], ["Hf", 0.7825, 0.7739, 0.8714], ["O", 0.3588, 0.2918, 0.7877], ["O", 0.321, 0.5133, 0.7836], ["Hf", 0.8493, 0.8375, 0.6925], ["O", 0.6749, 0.3609, 0.672], ["O", 0.2752, 0.7763, 0.7818], ["Sc", 0.3318, 0.1383, 0.7588]]}, "structure_after_r2scan": {"lattice_angstrom": [[9.567, 5.524, 0.0], [-9.567, 5.524, 0.0], [0.0, 0.0, 44.528]], "sites_fractional": [["Ga", 0.9975, 0.498, 0.6298], ["Ga", 0.1669, 0.8356, 0.6294], ["Ga", 0.0008, 0.0028, 0.6307], ["Ga", 0.1644, 0.3324, 0.6322], ["Ga", 0.332, 0.6685, 0.6276], ["Ga", 0.3306, 0.1668, 0.6317], ["Ga", 0.4969, 0.5007, 0.6305], ["Ga", 0.6661, 0.8338, 0.6308], ["Ga", 0.4976, 0.0012, 0.6296], ["Ga", 0.6649, 0.3347, 0.6308], ["Ga", 0.8329, 0.665, 0.6303], ["Ga", 0.832, 0.1655, 0.6294], ["N", 0.1622, 0.6655, 0.6155], ["N", 0.333, 0.002, 0.6156], ["N", 0.167, 0.1674, 0.6155], ["N", 0.3314, 0.4999, 0.6158], ["N", 0.501, 0.8363, 0.6154], ["N", 0.4983, 0.3344, 0.6165], ["N", 0.6658, 0.666, 0.6163], ["N", 0.832, 0.9997, 0.6154], ["N", 0.665, 0.1686, 0.6162], ["N", 0.8324, 0.4993, 0.6161], ["N", 0.9988, 0.8325, 0.616], ["N", 0.9974, 0.3334, 0.6158], ["Ga", 0.1655, 0.6664, 0.5716], ["Ga", 0.3334, 0.0009, 0.5719], ["Ga", 0.1669, 0.1669, 0.5722], ["Ga", 0.3327, 0.4989, 0.572], ["Ga", 0.501, 0.8343, 0.5717], ["Ga", 0.4993, 0.3331, 0.5724], ["Ga", 0.6664, 0.6666, 0.5722], ["Ga", 0.8334, 0.9998, 0.5719], ["Ga", 0.6666, 0.1672, 0.5721], ["Ga", 0.8332, 0.4999, 0.572], ["Ga", 0.9998, 0.8335, 0.5721], ["Ga", 0.0002, 0.3333, 0.572], ["N", 0.0, 0.5, 0.5574], ["N", 0.1667, 0.8333, 0.5574], ["N", 0.0, 0.0, 0.5574], ["N", 0.1667, 0.3333, 0.5574], ["N", 0.3333, 0.6667, 0.5574], ["N", 0.3333, 0.1667, 0.5574], ["N", 0.5, 0.5, 0.5574], ["N", 0.6667, 0.8333, 0.5574], ["N", 0.5, 0.0, 0.5574], ["N", 0.6667, 0.3333, 0.5574], ["N", 0.8333, 0.6667, 0.5574], ["N", 0.8333, 0.1667, 0.5574], ["Ga", 0.0, 0.5, 0.5135], ["Ga", 0.1667, 0.8333, 0.5135], ["Ga", 0.0, 0.0, 0.5135], ["Ga", 0.1667, 0.3333, 0.5135], ["Ga", 0.3333, 0.6667, 0.5135], ["Ga", 0.3333, 0.1667, 0.5135], ["Ga", 0.5, 0.5, 0.5135], ["Ga", 0.6667, 0.8333, 0.5135], ["Ga", 0.5, 0.0, 0.5135], ["Ga", 0.6667, 0.3333, 0.5135], ["Ga", 0.8333, 0.6667, 0.5135], ["Ga", 0.8333, 0.1667, 0.5135], ["N", 0.1667, 0.6667, 0.4991], ["N", 0.3333, 1.0, 0.4991], ["N", 0.1667, 0.1667, 0.4991], ["N", 0.3333, 0.5, 0.4991], ["N", 0.5, 0.8333, 0.4991], ["N", 0.5, 0.3333, 0.4991], ["N", 0.6667, 0.6667, 0.4991], ["N", 0.8333, 1.0, 0.4991], ["N", 0.6667, 0.1667, 0.4991], ["N", 0.8333, 0.5, 0.4991], ["N", 0.0, 0.8333, 0.4991], ["N", 1.0, 0.3333, 0.4991], ["Ga", 0.1667, 0.6667, 0.4551], ["Ga", 0.3333, 1.0, 0.4551], ["Ga", 0.1667, 0.1667, 0.4551], ["Ga", 0.3333, 0.5, 0.4551], ["Ga", 0.5, 0.8333, 0.4551], ["Ga", 0.5, 0.3333, 0.4551], ["Ga", 0.6667, 0.6667, 0.4551], ["Ga", 0.8333, 1.0, 0.4551], ["Ga", 0.6667, 0.1667, 0.4551], ["Ga", 0.8333, 0.5, 0.4551], ["Ga", 0.0, 0.8333, 0.4551], ["Ga", 1.0, 0.3333, 0.4551], ["N", 0.0, 0.5, 0.4408], ["N", 0.1667, 0.8333, 0.4408], ["N", 0.0, 0.0, 0.4408], ["N", 0.1667, 0.3333, 0.4408], ["N", 0.3333, 0.6667, 0.4408], ["N", 0.3333, 0.1667, 0.4408], ["N", 0.5, 0.5, 0.4408], ["N", 0.6667, 0.8333, 0.4408], ["N", 0.5, 0.0, 0.4408], ["N", 0.6667, 0.3333, 0.4408], ["N", 0.8333, 0.6667, 0.4408], ["N", 0.8333, 0.1667, 0.4408], ["Ga", 0.0, 0.5, 0.3968], ["Ga", 0.1667, 0.8333, 0.3968], ["Ga", 0.0, 0.0, 0.3968], ["Ga", 0.1667, 0.3333, 0.3968], ["Ga", 0.3333, 0.6667, 0.3968], ["Ga", 0.3333, 0.1667, 0.3968], ["Ga", 0.5, 0.5, 0.3968], ["Ga", 0.6667, 0.8333, 0.3968], ["Ga", 0.5, 0.0, 0.3968], ["Ga", 0.6667, 0.3333, 0.3968], ["Ga", 0.8333, 0.6667, 0.3968], ["Ga", 0.8333, 0.1667, 0.3968], ["N", 0.1667, 0.6667, 0.3824], ["N", 0.3333, 1.0, 0.3824], ["N", 0.1667, 0.1667, 0.3824], ["N", 0.3333, 0.5, 0.3824], ["N", 0.5, 0.8333, 0.3824], ["N", 0.5, 0.3333, 0.3824], ["N", 0.6667, 0.6667, 0.3824], ["N", 0.8333, 1.0, 0.3824], ["N", 0.6667, 0.1667, 0.3824], ["N", 0.8333, 0.5, 0.3824], ["N", 0.0, 0.8333, 0.3824], ["N", 1.0, 0.3333, 0.3824], ["H", 0.3333, 1.0, 0.3595], ["H", 0.1667, 0.1667, 0.3595], ["H", 0.3333, 0.5, 0.3595], ["H", 0.5, 0.8333, 0.3595], ["H", 0.6667, 0.6667, 0.3595], ["H", 0.6667, 0.1667, 0.3595], ["H", 0.8333, 0.5, 0.3595], ["H", 0.0, 0.8333, 0.3595], ["H", 1.0, 0.3333, 0.3595], ["Ga", 0.0, 0.4979, 0.9965], ["Ga", 0.1678, 0.8315, 0.9994], ["Ga", 0.0018, 0.9983, 0.0003], ["Ga", 0.1705, 0.3406, 0.9991], ["Ga", 0.3344, 0.6684, 0.9987], ["Ga", 0.3355, 0.1673, 0.007], ["Ga", 0.5002, 0.4995, 0.0002], ["Ga", 0.6645, 0.828, 0.0031], ["Ga", 0.505, 0.999, 0.9995], ["Ga", 0.6724, 0.3296, 0.9983], ["Ga", 0.8351, 0.6667, 0.0002], ["Ga", 0.8357, 0.1599, 0.9968], ["N", 0.1647, 0.6646, 0.0135], ["N", 0.3359, 0.9993, 0.0138], ["N", 0.1686, 0.1703, 0.014], ["N", 0.3351, 0.5024, 0.0143], ["N", 0.4977, 0.8313, 0.0153], ["N", 0.5047, 0.3326, 0.0141], ["N", 0.6686, 0.6627, 0.0157], ["N", 0.8356, 0.9962, 0.0147], ["N", 0.6707, 0.1621, 0.0142], ["N", 0.8369, 0.5008, 0.0133], ["N", 0.0035, 0.8337, 0.0144], ["N", 0.9996, 0.3318, 0.0131], ["Ga", 0.1656, 0.6652, 0.0574], ["Ga", 0.3339, 0.998, 0.0587], ["Ga", 0.1652, 0.1677, 0.0588], ["Ga", 0.3333, 0.5008, 0.058], ["Ga", 0.4988, 0.8326, 0.0585], ["Ga", 0.5031, 0.3353, 0.0586], ["Ga", 0.6674, 0.6662, 0.0588], ["Ga", 0.8335, 0.0006, 0.0582], ["Ga", 0.6678, 0.1659, 0.0575], ["Ga", 0.8347, 0.5003, 0.0573], ["Ga", 0.0001, 0.833, 0.0581], ["Ga", 0.9989, 0.3332, 0.0571], ["N", 0.0, 0.5, 0.0727], ["N", 0.1667, 0.8333, 0.0727], ["N", 0.0, 0.0, 0.0727], ["N", 0.1667, 0.3333, 0.0727], ["N", 0.3333, 0.6667, 0.0727], ["N", 0.3333, 0.1667, 0.0727], ["N", 0.5, 0.5, 0.0727], ["N", 0.6667, 0.8333, 0.0727], ["N", 0.5, 0.0, 0.0727], ["N", 0.6667, 0.3333, 0.0727], ["N", 0.8333, 0.6667, 0.0727], ["N", 0.8333, 0.1667, 0.0727], ["Ga", 0.0, 0.5, 0.1167], ["Ga", 0.1667, 0.8333, 0.1167], ["Ga", 0.0, 0.0, 0.1167], ["Ga", 0.1667, 0.3333, 0.1167], ["Ga", 0.3333, 0.6667, 0.1167], ["Ga", 0.3333, 0.1667, 0.1167], ["Ga", 0.5, 0.5, 0.1167], ["Ga", 0.6667, 0.8333, 0.1167], ["Ga", 0.5, 0.0, 0.1167], ["Ga", 0.6667, 0.3333, 0.1167], ["Ga", 0.8333, 0.6667, 0.1167], ["Ga", 0.8333, 0.1667, 0.1167], ["N", 0.1667, 0.6667, 0.131], ["N", 0.3333, 1.0, 0.131], ["N", 0.1667, 0.1667, 0.131], ["N", 0.3333, 0.5, 0.131], ["N", 0.5, 0.8333, 0.131], ["N", 0.5, 0.3333, 0.131], ["N", 0.6667, 0.6667, 0.131], ["N", 0.8333, 1.0, 0.131], ["N", 0.6667, 0.1667, 0.131], ["N", 0.8333, 0.5, 0.131], ["N", 0.0, 0.8333, 0.131], ["N", 1.0, 0.3333, 0.131], ["Ga", 0.1667, 0.6667, 0.175], ["Ga", 0.3333, 1.0, 0.175], ["Ga", 0.1667, 0.1667, 0.175], ["Ga", 0.3333, 0.5, 0.175], ["Ga", 0.5, 0.8333, 0.175], ["Ga", 0.5, 0.3333, 0.175], ["Ga", 0.6667, 0.6667, 0.175], ["Ga", 0.8333, 1.0, 0.175], ["Ga", 0.6667, 0.1667, 0.175], ["Ga", 0.8333, 0.5, 0.175], ["Ga", 0.0, 0.8333, 0.175], ["Ga", 1.0, 0.3333, 0.175], ["N", 0.0, 0.5, 0.1894], ["N", 0.1667, 0.8333, 0.1894], ["N", 0.0, 0.0, 0.1894], ["N", 0.1667, 0.3333, 0.1894], ["N", 0.3333, 0.6667, 0.1894], ["N", 0.3333, 0.1667, 0.1894], ["N", 0.5, 0.5, 0.1894], ["N", 0.6667, 0.8333, 0.1894], ["N", 0.5, 0.0, 0.1894], ["N", 0.6667, 0.3333, 0.1894], ["N", 0.8333, 0.6667, 0.1894], ["N", 0.8333, 0.1667, 0.1894], ["Ga", 0.0, 0.5, 0.2333], ["Ga", 0.1667, 0.8333, 0.2333], ["Ga", 0.0, 0.0, 0.2333], ["Ga", 0.1667, 0.3333, 0.2333], ["Ga", 0.3333, 0.6667, 0.2333], ["Ga", 0.3333, 0.1667, 0.2333], ["Ga", 0.5, 0.5, 0.2333], ["Ga", 0.6667, 0.8333, 0.2333], ["Ga", 0.5, 0.0, 0.2333], ["Ga", 0.6667, 0.3333, 0.2333], ["Ga", 0.8333, 0.6667, 0.2333], ["Ga", 0.8333, 0.1667, 0.2333], ["N", 0.1667, 0.6667, 0.2477], ["N", 0.3333, 1.0, 0.2477], ["N", 0.1667, 0.1667, 0.2477], ["N", 0.3333, 0.5, 0.2477], ["N", 0.5, 0.8333, 0.2477], ["N", 0.5, 0.3333, 0.2477], ["N", 0.6667, 0.6667, 0.2477], ["N", 0.8333, 1.0, 0.2477], ["N", 0.6667, 0.1667, 0.2477], ["N", 0.8333, 0.5, 0.2477], ["N", 0.0, 0.8333, 0.2477], ["N", 1.0, 0.3333, 0.2477], ["H", 0.3333, 1.0, 0.2706], ["H", 0.1667, 0.1667, 0.2706], ["H", 0.3333, 0.5, 0.2706], ["H", 0.5, 0.8333, 0.2706], ["H", 0.6667, 0.6667, 0.2706], ["H", 0.6667, 0.1667, 0.2706], ["H", 0.8333, 0.5, 0.2706], ["H", 0.0, 0.8333, 0.2706], ["H", 1.0, 0.3333, 0.2706], ["Sc", 0.3412, 0.9616, 0.8172], ["O", 0.2214, 0.7661, 0.8427], ["O", 0.3295, 0.5536, 0.8974], ["O", 0.3271, 0.6778, 0.6687], ["Hf", 0.6565, 0.9576, 0.8228], ["Hf", 0.383, 0.7478, 0.8688], ["O", 0.1674, 0.9169, 0.9009], ["O", 0.5, 0.9762, 0.9582], ["Sc", 0.1809, 0.6139, 0.8105], ["O", 0.5162, 0.6466, 0.7397], ["O", 0.8945, 0.7118, 0.8963], ["O", 0.0659, 0.4048, 0.8269], ["O", 0.037, 0.2099, 0.7261], ["O", 0.2686, 0.8197, 0.7266], ["Hf", 0.6036, 0.1475, 0.8757], ["O", 0.0214, 0.8885, 0.8492], ["O", 0.5876, 0.5148, 0.7946], ["O", 0.8627, 0.2661, 0.7796], ["N", 0.6638, 0.8308, 0.6743], ["Hf", 0.6579, 0.9544, 0.9332], ["O", 0.1997, 0.6986, 0.9014], ["O", 0.3068, 0.6658, 0.958], ["O", 0.2484, 0.5751, 0.7207], ["O", 0.4901, 0.1537, 0.7277], ["O", 0.5916, 0.7825, 0.8562], ["O", 0.7799, 0.1856, 0.8414], ["O", 0.465, 0.1484, 0.7876], ["Hf", 0.4977, 0.3471, 0.6967], ["N", 0.3335, 0.1663, 0.6748], ["Hf", 0.82, 0.4963, 0.7043], ["Sc", 0.0117, 0.8462, 0.9343], ["O", 0.8418, 0.9838, 0.8446], ["O", 0.6035, 0.3143, 0.8532], ["N", 0.6016, 0.5407, 0.8977], ["Sc", 0.9264, 0.1683, 0.8699], ["O", 0.5526, 0.7731, 0.7958], ["O", 0.4879, 0.5012, 0.6735], ["Hf", 0.0408, 0.1743, 0.934], ["O", 0.4044, 0.4086, 0.8425], ["O", 0.0221, 0.3158, 0.9063], ["O", 0.7362, 0.0934, 0.8976], ["O", 0.8411, 0.6928, 0.9584], ["O", 0.18, 0.9778, 0.7894], ["Sc", 0.4623, 0.656, 0.6956], ["Hf", 0.1848, 0.5271, 0.929], ["Hf", 0.9211, 0.1397, 0.7625], ["O", 0.0332, 0.0115, 0.9589], ["N", 0.1402, 0.3134, 0.6732], ["Hf", 0.2143, 0.3481, 0.8179], ["O", 0.7389, 0.0792, 0.7352], ["O", 0.8218, 0.3391, 0.7243], ["O", 0.3313, 0.5988, 0.837], ["N", 0.8464, 0.1332, 0.9544], ["O", 0.5011, 0.0082, 0.6722], ["O", 0.9839, 0.0355, 0.8971], ["Hf", 0.8127, 0.5965, 0.8038], ["O", 0.727, 0.8334, 0.9116], ["Sc", 0.3541, 0.7108, 0.7525], ["Sc", 0.9772, 0.3094, 0.6956], ["Hf", 0.1514, 0.1617, 0.6965], ["O", 0.1955, 0.8381, 0.6707], ["Sc", 0.8353, 0.3105, 0.9338], ["O", 0.9835, 0.5633, 0.7934], ["O", 0.9929, 0.4974, 0.6741], ["O", 0.6396, 0.8043, 0.9626], ["O", 0.3295, 0.1159, 0.842], ["O", 0.8903, 0.5453, 0.8446], ["O", 0.6099, 0.0268, 0.7839], ["O", 0.8241, 0.887, 0.7316], ["O", 0.5067, 0.503, 0.96], ["Hf", 0.653, 0.9974, 0.6943], ["Hf", 0.332, 0.002, 0.6997], ["O", 0.4472, 0.077, 0.9044], ["Sc", 0.3971, 0.4219, 0.8903], ["Hf", 0.8752, 0.3702, 0.818], ["Hf", 0.6586, 0.6482, 0.9369], ["O", 0.705, 0.3684, 0.7949], ["O", 0.2563, 0.2287, 0.9063], ["Hf", 0.6572, 0.1982, 0.7602], ["O", 0.6527, 0.4717, 0.7258], ["N", 0.1774, 0.9997, 0.7283], ["Hf", 0.1846, 0.084, 0.8748], ["O", 0.0721, 0.175, 0.7921], ["O", 0.4753, 0.8476, 0.9083], ["Sc", 0.9943, 0.9655, 0.8083], ["O", 0.1737, 0.3516, 0.9571], ["O", 0.835, 0.6601, 0.6726], ["N", 0.4967, 0.9635, 0.8462], ["O", 0.8202, 0.9642, 0.7874], ["Sc", 0.737, 0.492, 0.8786], ["O", 0.76, 0.3424, 0.8962], ["O", 0.7417, 0.6684, 0.8383], ["Sc", 0.4295, 0.4689, 0.7613], ["Hf", 0.1665, 0.6663, 0.6951], ["Sc", 0.6591, 0.8565, 0.7563], ["Hf", 0.4969, 0.3063, 0.8167], ["Sc", 0.0645, 0.7435, 0.8711], ["O", 0.9277, 0.7752, 0.7824], ["Hf", 0.111, 0.8209, 0.7561], ["O", 0.1194, 0.2043, 0.8511], ["O", 0.5128, 0.8497, 0.723], ["O", 0.0057, 0.4844, 0.9543], ["Sc", 0.529, 0.6243, 0.8261], ["O", 0.816, 0.1595, 0.6713], ["O", 0.1739, 0.8507, 0.9579], ["Hf", 0.3355, 0.8978, 0.9265], ["O", 0.6992, 0.3169, 0.9594], ["O", 0.997, 0.6614, 0.7232], ["N", 0.9979, 0.9955, 0.6728], ["O", 0.3488, 0.3119, 0.7292], ["Hf", 0.8025, 0.8196, 0.8716], ["O", 0.3361, 0.2967, 0.79], ["O", 0.2877, 0.5156, 0.7823], ["Hf", 0.8424, 0.8318, 0.6916], ["O", 0.6649, 0.3613, 0.6723], ["O", 0.2587, 0.7836, 0.7823], ["Sc", 0.3107, 0.1435, 0.7601]]}, "definitions": "The barrier for holes is the channel's valence edge less the insulator's, and that for electrons is the insulator's conduction edge less the channel's. By our own rule, the glass's valence edge passes over one filled level for every 20 anions, which in oxides usually puts it 0.2 to 0.7 eV under the highest, and with nitrogen can put it further. Its conduction edge passes over up to as many empty levels that are spread over fewer than ten atoms.", "run_times": ["r²SCAN and HSE06 on the channel's crystal (4 atoms): 11 s on 16 vCPUs (Intel Xeon).", "melt, quench and vibrations of the glass with PET-MAD, 6 runs (103 atoms): 2,194 to 2,253 s each on 4 vCPUs (AMD EPYC).", "r²SCAN relaxation of the glass in the DFT code, 6 runs (103 atoms): 205 to 877 s each on 16 vCPUs (AMD EPYC, Intel Xeon).", "levels of the glass in the DFT code, once with HSE06 and twice with dielectric-dependent PBE0, 6 runs (103 atoms): 494 to 737 s each on 16 vCPUs (AMD EPYC, Intel Xeon).", "melt and quench of the insulator on the channel with PET-MAD, 10 runs (285 atoms): 763 to 2,072 s each on 16 vCPUs (AMD EPYC, Intel Xeon).", "r²SCAN relaxation of the stack in the DFT code, 10 runs (375 atoms): 367 to 863 s each on 16 vCPUs (AMD EPYC, Intel Xeon)."]}